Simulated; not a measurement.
{"formula": "LaTaO4", "space_group": "P2/c", "property": "spin–orbit splittings at the band edges", "method": {"name": "r²SCAN with spin–orbit coupling", "program": "dft", "known_error": "In our tests on 11 semiconductors with no atom heavier than tellurium, r²SCAN's split-off energies were typically 5% under the measured ones (in Carrier and Wei, arXiv:cond-mat/0403409), while its gaps are usually too narrow, and its spin splittings have had only one test against measurement (Sakano et al., arXiv:1205.3005)."}, "notes": ["The bands, and so the gap, were made self-consistent with spin–orbit coupling, with no atom moved.", "The crystal has an inversion, which with time reversal keeps every level twofold, so no band's spins are split.", "Coordinates of k are in the reciprocal axes of the conventional cell.", "The remaining notes are on the crystal's structure and ground state.", "In a wide-gap oxide of Ti, V, Nb, Ta, Mo or W, the gap in r²SCAN is typically 0 to 15% below the measured edge of absorption, by our tests."], "values": {"r²SCAN_gap_without_the_coupling_eV": 4.44, "r²SCAN_gap_with_the_coupling_eV": 4.42, "valence_top_at": "Γ", "conduction_bottom_at": "near k = (0.4, 0.5, 0.4)", "valence_spin_splitting_meV": 0, "valence_spin_splitting_coefficient_α_eV_Å": 0, "conduction_spin_splitting_meV": 0, "conduction_spin_splitting_coefficient_α_eV_Å": 0}, "structure": {"cell": {"a": 5.32, "b": 5.721, "c": 5.48, "beta": 96.62}, "sites": [["La", "2e", 0, 0.2339, 0.25], ["Ta", "2f", 0.5, 0.6817, 0.25], ["O", "4g", 0.2599, 0.102, 0.6156], ["O", "4g", 0.28, 0.4375, 0.9941]], "relaxed_in": "r²SCAN", "starting_structure": "a calculated one from the Alexandria database"}, "ground_state": {"method": "r²SCAN", "program": "dft", "energy_above_hull_meV_per_atom": 0, "magnetic_order": "none"}, "notes_on_the_results": {"notes": ["Without the coupling, neither edge is a threefold level that lies clear of the other bands, so no split-off energy is given."]}, "run_times": {"this_property": ["r²SCAN+SOC single point with band energies (12 atoms, 60 k-points, with a search for the band edges over many further k-points): 11 s on 16 vCPUs (AMD EPYC)."]}}